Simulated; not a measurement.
{"formula": "Ga4AsP3", "space_group": "P-43m", "property": "infrared spectrum", "method": {"name": "r²SCAN, from the harmonic vibrations at Γ and the Born charges", "program": "dft", "known_error": "In our tests of r²SCAN on 200 measured infrared and Raman lines of 41 crystals, half of the frequencies were within 1.6% and nine in ten within 7%, soft ones worst, but no intensity was compared with a measurement."}, "notes": ["By symmetry, the optical modes are A1 + E, seen in Raman spectra alone; 4T2, seen in both Raman and infrared spectra; and 2T1, seen in neither.", "The lines are at their harmonic, transverse frequencies. Stability away from Γ wasn't calculated. Intensities are areas, averaged over directions and for a mole of the formula as it's written. A relative one has the largest as 100, and is null where symmetry forbids the line. Only the main shares of the kinetic energy are given. A line with no motion named may still stretch bonds.", "The remaining notes are on the crystal's structure and ground state.", "The gap in r²SCAN is typically 20 to 30% too narrow, by our tests."], "structure": {"cell": {"a": 5.505}, "sites": [["Ga", "4e", 0.2542, 0.2542, 0.2542], ["As", "1a", 0, 0, 0], ["P", "3c", 0, 0.5, 0.5]], "relaxed_in": "r²SCAN", "starting_structure": "an ordered model of a disordered alloy, made by putting other elements into a structure from the Materials Project or the Crystallography Open Database and relaxing it with the learned potential PET-OMat"}, "values": {"infrared_active_lines": 4, "strongest_line_cm-1": 353, "its_intensity_km_per_mol": 1821, "total_intensity_km_per_mol": 2315, "highest_polar_longitudinal_frequency_cm-1": 384, "lines": [{"frequency_cm-1": 97, "symmetry": "T2", "relative_intensity": 0, "raman_active": true, "kinetic_energy": "Ga 69%, As 21%"}, {"frequency_cm-1": 106, "symmetry": "T1", "relative_intensity": null, "raman_active": false, "kinetic_energy": "Ga 81%, P 19%"}, {"frequency_cm-1": 246, "symmetry": "E", "relative_intensity": null, "raman_active": true, "kinetic_energy": "Ga 100%"}, {"frequency_cm-1": 251, "symmetry": "A1", "relative_intensity": null, "raman_active": true, "kinetic_energy": "Ga 100%", "motion": "stretches Ga–As"}, {"frequency_cm-1": 262, "symmetry": "T2", "relative_intensity": 13, "raman_active": true, "kinetic_energy": "As 62%, Ga 36%", "motion": "stretches Ga–As"}, {"frequency_cm-1": 350, "symmetry": "T1", "relative_intensity": null, "raman_active": false, "kinetic_energy": "P 81%, Ga 19%", "motion": "stretches Ga–P"}, {"frequency_cm-1": 353, "symmetry": "T2", "relative_intensity": 100, "raman_active": true, "kinetic_energy": "P 73%, Ga 27%", "motion": "stretches Ga–P"}, {"frequency_cm-1": 358, "symmetry": "T2", "relative_intensity": 14, "raman_active": true, "kinetic_energy": "P 94%", "motion": "stretches Ga–P"}]}, "ground_state": {"method": "r²SCAN", "program": "dft", "energy_above_hull_meV_per_atom": 6, "magnetic_order": "none"}, "notes_on_the_results": {"notes": ["The Born charges, as means over directions and each element's atoms, are 2.15 for Ga, −1.93 for As and −2.22 for P. A flat surface's strongest phonon polariton, at which the permittivity is −1, lies at 381 cm⁻¹."]}, "run_times": {"this_property": ["r²SCAN DFPT Γ-point phonons, permittivity and Born charges with their ground state (8 atoms, 5×5×5 k-mesh, 7×7×7 k-mesh for the density and further k-points of its own for the field's response): 32 s on 16 vCPUs (AMD EPYC)."]}}